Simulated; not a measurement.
{"formula": "Na3VS4", "space_group": "P-42_1c", "property": "electric field gradients and quadrupole couplings", "method": {"name": "r²SCAN", "program": "dft", "known_error": "In our tests on 74 crystals, 83 quadrupole couplings of various elements lay typically 10% from the measured ones, and within 25% four times in five, though small ones can be far off."}, "notes": ["The gradients are for atoms at rest. Vzz is the tensor's principal value of largest size. A coupling is the size of eQVzz/h, for the isotope's tabulated quadrupole moment Q (Stone, IAEA, INDC(NDS)-0833, 2021). A site's number counts its element's sites in the structure's order.", "The remaining notes are on the crystal's structure and ground state.", "The gap in r²SCAN is typically 20 to 30% too narrow, by our tests."], "caution": "Some of these results are doubtful; see the notes after them.", "values": {"sites": {"Na1": {"Vzz_1e21_V_per_m2": -0.85, "asymmetry": 0.74, "Vzz_axis": "at right angles to c", "isotope": "23Na", "quadrupole_coupling_size_MHz": 2.14, "highest_NQR_line_MHz": 1.16}, "Na2": {"Vzz_1e21_V_per_m2": 0.79, "asymmetry": 0.43, "Vzz_axis": "at right angles to c", "isotope": "23Na", "quadrupole_coupling_size_MHz": 1.98, "highest_NQR_line_MHz": 1.02}, "Na3": {"Vzz_1e21_V_per_m2": -0.4, "asymmetry": 0.74, "Vzz_axis": "at 84° to its shortest bond (to S)", "isotope": "23Na", "quadrupole_coupling_size_MHz": 0.996, "highest_NQR_line_MHz": 0.542}, "Na4": {"Vzz_1e21_V_per_m2": 0.4, "asymmetry": 0.59, "Vzz_axis": "at 82° to its shortest bond (to S)", "isotope": "23Na", "quadrupole_coupling_size_MHz": 1.01, "highest_NQR_line_MHz": 0.532}, "V": {"Vzz_1e21_V_per_m2": -0.57, "asymmetry": 0.08, "isotope": "51V", "quadrupole_coupling_size_MHz": 0.714, "highest_NQR_line_MHz": 0.153}, "S1": {"Vzz_1e21_V_per_m2": -1.04, "asymmetry": 0.88, "isotope": "33S", "quadrupole_coupling_size_MHz": 1.75, "highest_NQR_line_MHz": 0.982}, "S2": {"Vzz_1e21_V_per_m2": 1.69, "asymmetry": 0.48, "isotope": "33S", "quadrupole_coupling_size_MHz": 2.84, "highest_NQR_line_MHz": 1.47}, "S3": {"Vzz_1e21_V_per_m2": 1.83, "asymmetry": 0.46, "isotope": "33S", "quadrupole_coupling_size_MHz": 3.06, "highest_NQR_line_MHz": 1.58}, "S4": {"Vzz_1e21_V_per_m2": 1.71, "asymmetry": 0.68, "isotope": "33S", "quadrupole_coupling_size_MHz": 2.87, "highest_NQR_line_MHz": 1.54}}}, "structure": {"cell": {"a": 13.464, "c": 7.938}, "sites": [["Na", "4c", 0, 0, 0.2087], ["Na", "4d", 0, 0.5, 0.0774], ["Na", "8e", 0.0447, 0.2551, 0.355], ["Na", "8e", 0.2002, 0.7529, 0.0662], ["V", "8e", 0.0113, 0.7382, 0.781], ["S", "8e", 0.0091, 0.1867, 0.0146], ["S", "8e", 0.0798, 0.8384, 0.6053], ["S", "8e", 0.1084, 0.6129, 0.8207], ["S", "8e", 0.1289, 0.3107, 0.6784]], "relaxed_in": "r²SCAN", "starting_structure": "a measured one from the Crystallography Open Database"}, "ground_state": {"method": "r²SCAN", "program": "dft", "energy_above_hull_meV_per_atom": 0, "magnetic_order": "none"}, "notes_on_the_results": {"notes": ["Where the asymmetry is near 1, Vzz's sign and axis say little.", "The remaining notes are on the crystal's structure and ground state.", "Learned potentials relaxed some other structures of this formula and put them higher, and DFT didn't calculate them, so one may still be lower."]}, "run_times": {"this_property": ["r²SCAN single point with electric field gradients (64 atoms, 45 k-points): 40 s on 16 vCPUs (AMD EPYC)."]}}